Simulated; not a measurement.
{"reaction": "SiF3(NEtMe) → SiF3(NHMe) + C2H4", "what": "Loss of an alkene from NEtMe in (ethylmethylamino)trifluorosilane, in the gas", "ligands": {"NEtMe": "ethylmethylamido", "NHMe": "methylamido"}, "about": "Each species is calculated as one uncharged molecule in vacuum, in its lowest form found, whatever its form in a real solid, liquid or vapour. Molecules are chosen to fill series, and some have never been made.", "series": ["Loss of an alkene from X in SiF3X, in the gas", "Loss of an alkene from NEtMe in Si(NEtMe)Z3, in the gas"], "method": {"program": "The DFT code, in Gaussian basis sets, with all electrons and scalar relativity (X2C).", "structures": "Shapes, conformers and spins were searched with the learned potential OrbMol-v2. The lowest few of each spin were then relaxed in PBE0-D3(BJ), which also gave the harmonic vibrations. That used x2c-TZVPPall on C and H, and the energies' basis on other atoms.", "energies": "Single points on those structures, each with a search for lower electronic states, in x2c-TZVPPall (quadruple zeta from K on) with added diffuse functions, and with no counterpoise correction. Open shells are unrestricted, and so is a singlet where that lowers it. Each species has the spin that is lowest in ωB97M-V, which is the main method. ωB97M(2) is a double hybrid.", "CCSD(T)": "On restricted Hartree–Fock orbitals, in x2c-TZVPPall, plus MP2's change on going to x2c-QZVPPall with added diffuse functions. Hf to Hg instead have cc-pwCVTZ-PP and cc-pwCVQZ-PP, with core potentials. The valence is correlated, with any shells just under it, and the rest is frozen. It isn't extrapolated to a complete basis.", "thermal_terms": "An ideal gas at 1 bar, of rigid rotors with PBE0-D3(BJ)'s unscaled harmonic vibrations. The entropy of modes under about 100 cm⁻¹ is damped by Grimme's formula. Only one conformer counts, so entropies and free energies of floppy molecules are rough. All the methods share these terms, and the spin–orbit shift.", "charges_and_bond_orders": "Intrinsic charges and spin populations come from the DFT code's own form of intrinsic atomic orbitals, and bond orders are Wiberg–Mayer indices in similar orbitals.", "spin_orbit_coupling": "Only degenerate radicals' first-order lowering is counted, from their PBE0 orbitals, or for a free atom from the DFT code's built-in PBE atom."}, "check_against_measurements": "This kind of step is unchecked, as the check had no such case. On 16 measured enthalpies of reductive elimination (of H2, CH4, SiH4 or a halogen, mostly from groups 13 and 14), ωB97M-V is off by a mean of 11 kJ/mol (3.7%), and passes the marks that were set beforehand.", "check_of_the_search": "Of 139 random reactions that were searched again, with 2.5 times the effort and other random starts, 0 of 263 species and 2 of 32 saddles came out over 4 kJ/mol lower. The largest fall in a barrier was 41 kJ/mol (13%). The reaction enthalpies moved by a mean of 0.1 kJ/mol (0.04%). That leaves out 1 whose repeat hadn't ended.", "products_less_reactants": {"enthalpy_at_298_K_kJ_per_mol": {"ωB97M-V": 77.3, "PBE0-D3(BJ)": 90.5, "r²SCAN-D4": 81.9, "ωB97M(2)": 79.3, "CCSD(T)": 73.5}, "agreement": "The 5 values agree on its sign. They span 17 kJ/mol, or 22% of ωB97M-V's.", "its_parts_kJ_per_mol": {"ωB97M-V electronic energy": 88.3, "spin–orbit shift": 0.0, "PBE0-D3(BJ) zero-point energy": -14.9, "heating to 298 K": 3.9}, "PBE0-D3(BJ)_entropy_at_298_K_J_per_mol_K": 163, "ωB97M-V_Gibbs_energy_at_1_bar_kJ_per_mol": {"298 K": 29, "500 K": -5, "700 K": -38}, "D3(BJ)_dispersion's_part_of_PBE0's_value_kJ_per_mol": 11.4}, "barrier": {"path": "One step, in the reactant's spin, in which a hydrogen moves from the alkyl group's second carbon to the ligand's donor atom, whose bond to that group breaks. No other mechanism was searched, and one may be faster.", "search": "It's the lowest found in 16 tries with the learned potential OrbMol-v2, refined in PBE0-D3(BJ). It was followed downhill to both sides in PBE0-D3(BJ) too.", "check_against_measurements": "This kind of step is unchecked, as the check had no such case. A check on 9 measured activation energies (of β-hydride elimination from alkyls of B, Al and Ga, and of the decay of SiH4, Si2H6 and GeH4) missed its marks, as only 5 gave a saddle in PBE0. With ωB97M-V added for such saddles, 9 of the same cases give one, and ωB97M-V is off by a mean of 10 kJ/mol (6.3%), and most on Si2H6, whose saddle lies under its products. Its changes between like molecules are 83% off, and too few are clear for a verdict.", "from_the_separate_reactants_to_the_saddle_without_tunnelling": {"enthalpy_at_298_K_kJ_per_mol": {"ωB97M-V": 311.9, "PBE0-D3(BJ)": 303.3, "r²SCAN-D4": 286.3, "ωB97M(2)": 314.7, "CCSD(T)": 313.2}, "agreement": "The 5 values agree on its sign. They span 28 kJ/mol, or 9% of ωB97M-V's.", "its_parts_kJ_per_mol": {"ωB97M-V electronic energy": 334.6, "spin–orbit shift": 0.0, "PBE0-D3(BJ) zero-point energy": -23.3, "heating to 298 K": 0.6}, "PBE0-D3(BJ)_entropy_at_298_K_J_per_mol_K": 3, "ωB97M-V_Gibbs_energy_at_1_bar_kJ_per_mol": {"298 K": 311, "500 K": 310, "700 K": 309}, "D3(BJ)_dispersion's_part_of_PBE0's_value_kJ_per_mol": -0.5}, "saddle_in_PBE0-D3(BJ)": {"imaginary_wavenumber_cm⁻¹": 2073, "breaking": [{"bond": "C–H", "length_Å": 1.427, "order": 0.39}, {"bond": "N–C", "length_Å": 1.962, "order": 0.51}], "forming": [{"bond": "N–H", "length_Å": 1.323, "order": 0.4}], "moving_hydrogen's_intrinsic_charge_e": 0.31, "centre's_intrinsic_charge_e": 1.98, "atoms_Å": "Si 0.000 0.000 0.000; F 0.306 1.537 0.197; F -0.165 -0.232 -1.552; F 1.285 -0.787 0.466; C -1.189 -2.336 2.677; C -0.946 -0.950 2.804; N -1.308 -0.548 0.918; C -2.649 -0.022 0.732; H -0.341 -3.008 2.705; H -1.329 -1.793 1.365; H -2.127 -2.730 3.048; H -1.699 -0.280 3.204; H 0.069 -0.573 2.870; H -3.338 -0.571 1.384; H -2.716 1.040 0.981; H -2.999 -0.150 -0.296"}}, "rates": {"method": "Transition-state theory for this one path, with no tunnelling or recrossing. It's capped where the step or its reverse would outrun the collisions of hard spheres 5 Å across. It's the forward rate alone, in the high-pressure limit, so a small molecule at a reactor's pressure can be far slower, and a surface far faster. The rates aren't checked against measurements, and an error of 10 kJ/mol changes one 8-fold at 300 °C. The methods share their entropies, whose error can be tenfold too, and isn't in the spread.", "200 °C": {"log10_of_the_rate_per_s": {"ωB97M-V": -21.2, "PBE0-D3(BJ)": -20.3, "r²SCAN-D4": -18.4, "ωB97M(2)": -21.6, "CCSD(T)": -21.4}, "spread_across_methods_in_powers_of_ten": 3.1, "in_ωB97M-V": {"set_by": "the saddle", "ΔH_kJ_per_mol": 313, "log10_of_the_prefactor_of_exp(−ΔH/RT)_per_s": 13.3}}, "300 °C": {"log10_of_the_rate_per_s": {"ωB97M-V": -15.1, "PBE0-D3(BJ)": -14.3, "r²SCAN-D4": -12.8, "ωB97M(2)": -15.4, "CCSD(T)": -15.3}, "spread_across_methods_in_powers_of_ten": 2.6, "in_ωB97M-V": {"set_by": "the saddle", "ΔH_kJ_per_mol": 314, "log10_of_the_prefactor_of_exp(−ΔH/RT)_per_s": 13.4}}, "400 °C": {"log10_of_the_rate_per_s": {"ωB97M-V": -10.8, "PBE0-D3(BJ)": -10.2, "r²SCAN-D4": -8.8, "ωB97M(2)": -11.0, "CCSD(T)": -10.9}, "spread_across_methods_in_powers_of_ten": 2.2, "in_ωB97M-V": {"set_by": "the saddle", "ΔH_kJ_per_mol": 314, "log10_of_the_prefactor_of_exp(−ΔH/RT)_per_s": 13.5}}}, "species": [{"species": "SiF3(NEtMe)", "name": "(ethylmethylamino)trifluorosilane", "formula": "C3H8F3NSi", "spin": "singlet", "starts_relaxed": {"by the learned potential": 24, "by DFT, until clearly higher": 3}, "in_PBE0-D3(BJ)": {"bonds_to_the_centre": [{"ligand": "F", "count": 3, "distances_Å": {"Si–F": 1.577}, "bond_order": 0.68, "relaxed_force_constant_N_per_m": 570, "ligand's_intrinsic_charge_e": -0.55}, {"ligand": "NEtMe", "count": 1, "distances_Å": {"Si–N": 1.672}, "bond_order": 0.89, "relaxed_force_constant_N_per_m": 524, "ligand's_intrinsic_charge_e": -0.32}], "angles_degrees": {"F–Si–F": [105, 110], "F–Si–N": [110, 116]}, "centre's_charge_e": {"intrinsic": 1.98, "Bader": 3.29}, "dipole_moment_D": 3.0, "highest_filled_level_eV": -7.25, "orbital_gap_eV": 6.96, "zero_point_energy_kJ_per_mol": 318.1, "entropy_at_298_K_J_per_mol_K": 412, "strongest_harmonic_infrared_bands_[cm⁻¹,km/mol]": [[863, 96], [949, 160], [984, 176], [1065, 139], [1227, 94]], "atoms_Å": "Si 0.000 0.000 0.000; F 0.992 0.859 0.875; F -0.282 0.741 -1.363; F 0.813 -1.300 -0.388; C -1.558 -1.944 2.662; C -1.452 -0.482 2.263; N -1.431 -0.254 0.825; C -2.681 -0.505 0.137; H -2.474 -2.400 2.283; H -1.566 -2.040 3.749; H -0.711 -2.514 2.275; H -2.294 0.082 2.683; H -0.548 -0.047 2.695; H -2.969 -1.561 0.158; H -3.485 0.076 0.602; H -2.610 -0.196 -0.905"}}, {"species": "SiF3(NHMe)", "name": "trifluoro(methylamino)silane", "formula": "CH4F3NSi", "spin": "singlet", "starts_relaxed": {"by the learned potential": 16, "by DFT, until clearly higher": 1}, "in_PBE0-D3(BJ)": {"bonds_to_the_centre": [{"ligand": "F", "count": 3, "distances_Å": {"Si–F": 1.577}, "bond_order": 0.68, "relaxed_force_constant_N_per_m": 572, "ligand's_intrinsic_charge_e": -0.55}, {"ligand": "NHMe", "count": 1, "distances_Å": {"Si–N": 1.669}, "bond_order": 0.91, "relaxed_force_constant_N_per_m": 525, "ligand's_intrinsic_charge_e": -0.34}], "angles_degrees": {"F–Si–F": [105, 107, 110], "F–Si–N": [109, 111, 115]}, "centre's_charge_e": {"intrinsic": 2.0, "Bader": 3.29}, "dipole_moment_D": 2.97, "highest_filled_level_eV": -7.83, "orbital_gap_eV": 7.42, "zero_point_energy_kJ_per_mol": 169.1, "entropy_at_298_K_J_per_mol_K": 355, "strongest_harmonic_infrared_bands_[cm⁻¹,km/mol]": [[387, 97], [926, 183], [957, 203], [986, 188], [1171, 124]], "atoms_Å": "Si 0.000 0.000 0.000; F -0.006 0.001 -1.577; F -0.701 1.357 0.401; F 1.480 0.078 0.532; C -2.004 -1.914 0.190; N -0.718 -1.382 0.600; H -2.796 -1.694 0.911; H -2.296 -1.478 -0.766; H -1.952 -2.995 0.048; H -0.326 -1.806 1.423"}}, {"species": "C2H4", "name": "ethylene", "formula": "C2H4", "smiles": "C=C", "spin": "singlet"}], "run_times": ["search over shapes, conformers and spins, with the learned potential OrbMol-v2, 3 runs (6 to 16 atoms): 14 to 35 s each on 4 vCPUs (AMD EPYC).", "PBE0-D3(BJ) relaxations and vibrations, in the DFT code (16 atoms): 92 s on 8 vCPUs (AMD EPYC).", "single points in four functionals, with PBE0's charges and bond orders, in the DFT code, 2 runs (16 atoms): 61 to 89 s each on 8 vCPUs (AMD EPYC).", "PBE0-D3(BJ) relaxations and vibrations, in the DFT code, 2 runs (6 to 10 atoms): 10 to 65 s each on 4 vCPUs (AMD EPYC).", "single points in four functionals, with PBE0's charges and bond orders, in the DFT code, 2 runs (6 to 10 atoms): 17 to 50 s each on 4 vCPUs (AMD EPYC).", "CCSD(T) in a triple-zeta basis, and MP2 in a quadruple-zeta one, in the DFT code, 2 runs (16 atoms): 211 to 228 s each on 16 vCPUs (AMD EPYC).", "CCSD(T) in a triple-zeta basis, and MP2 in a quadruple-zeta one, in the DFT code (10 atoms): 60 s on 8 vCPUs (AMD EPYC).", "CCSD(T) in a triple-zeta basis, and MP2 in a quadruple-zeta one, in the DFT code (6 atoms): 5 s on 4 vCPUs (AMD EPYC).", "search for the saddle point, with the learned potential OrbMol-v2 (16 atoms): 143 s on 4 vCPUs (AMD EPYC).", "PBE0-D3(BJ) saddle search and vibrations, in the DFT code (16 atoms): 191 s on 8 vCPUs (AMD EPYC)."]}